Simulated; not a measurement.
{"material": "amorphous SiO₂/largely crystalline HfO₂ with an oxide layer of 75% Zr and 25% Sc", "family": "dipole layers between amorphous silica and largely crystalline hafnia", "design": {"dopant": "Zr", "codopant": "Sc", "share": 25}, "added_cations_1e14_per_cm2": {"Sc": 1.81, "Zr": 5.44}, "method": "Learned potentials made this structure. NEP89 quenched the two films, and PET-MAD relaxed them, and then, with every mass set to 25 u, melted the middle of the stack at 5000 K, held it at 3200 K for 4.5 ps, cooled it to 1400 K in 9 ps and then to 100 K, and relaxed it. r²SCAN at 500 eV (PAW, Γ point, dipole correction) then relaxed it for up to 12 steps, towards 0.12 eV/Å. Atoms tagged 0 stayed where the potentials put them, and those tagged 2 moved as one body. The undoped stacks' and crystalline oxides' values were calculated beforehand in the DFT code, with the same PAW files. A threshold shift is the vacuum step of a blank, which is the same stack with a layer of HfO₂, less this stack's.", "check_against_measurements": "This method missed its check: for six elements, differences between mean shifts were 0.32 V off, where 0.25 was allowed and predicting no change gives 0.44. That supports a large change's direction, and not its size. The other quantities are unchecked. Measured with Sc alone, in other stacks: −0.05 V for a whole film of its oxide, with fixed charge taken out (Adachi et al., ECS Transactions 11(4), 157, 2007). No measured shift was compared for Zr.", "limits": "There is no silicon channel, gate metal or fixed charge, and the layer was put at the interface by hand. The potentials have no explicit long-range electrostatics. PET-MAD's energies favour large dipoles more than r²SCAN's do, so it probably exaggerates differences between layers. The slab's free faces can set its gap. The melt's height is fixed by an assumed volume for each oxide, which the added thickness mostly repeats.", "note": "This is one small glass. Its step scatters from glass to glass by 0.6 to 1.2 V, depending on the layer, so only the mean of many is a prediction. A state's shares are as the DFT code divides it among the atoms, and another division would give other shares.", "zero_of_the_shifts": "The blank only adds HfO₂ to HfO₂, which should shift nothing, yet its vacuum step lies 0.26 ± 0.05 V from that of the stack with no layer, for an unknown cause. So the zero of these shifts is unsure by about that much, and those from the blank were mostly more negative than the measured ones. This layer's mean shift is negative from the blank and positive from the stack with no layer, so the calculation doesn't show which way it moves a threshold.", "threshold_shift_of_all_cells_V": {"mean": -0.095, "standard_error": 0.066, "cells": 127, "mean_from_the_stack_with_no_layer": 0.167}, "r2SCAN": {"vacuum_step_hafnia_less_silica_eV": -1.361, "slab_gap_eV": 4.396, "highest_filled_state_shares": {"Si": 0.0, "O": 0.96, "Hf": 0.04, "Zr": 0.0, "Sc": 0.0}, "lowest_empty_state_shares": {"Si": 0.01, "O": 0.33, "Hf": 0.14, "Zr": 0.5, "Sc": 0.03}, "threshold_shift_V": -0.244, "largest_force_left_eV_per_angstrom": 0.127, "dopants": {"Sc": {"effective_coordination_number": 4.88, "oxygen_bond_angstrom": 2.065, "share_of_its_oxygens_on_Si": 0.4, "share_of_its_oxygens_on_Hf": 0.5}, "Zr": {"effective_coordination_number": 5.3, "oxygen_bond_angstrom": 2.092, "share_of_its_oxygens_on_Si": 0.45, "share_of_its_oxygens_on_Hf": 0.59}}, "Si_O_Si_bridges": 41, "oxygens_on_one_Si": 15, "O_O_bonds": 0}, "structure_from_the_learned_potentials": {"cell_angstrom": [10.5, 10.5, 29.0], "elements": "Si Si O O Si O O Si O Si Si Si O O O O Si Si O O O O Si O O O O O Si O Si O O O O O Si O Si O Si O O O O O O O O O Si O Si Si Si Si O Si O O O O O Si Si O O O O O O Si O Hf O Hf O O O O O O O O O Hf O Hf Hf O O O O O O Hf Hf O Hf Hf O O O O O O Hf Hf O Hf Hf Hf O O Hf O Hf O O Hf O Hf O O Hf Hf O Hf O O O O O O Hf O O O O Hf O Hf O O O Zr O O O Sc O O Zr O O Zr Zr O O Zr Sc O O O O Zr O", "tags": "01100001000110100010110101011010010101101011100000010111000111101101010122212111112121121221121211112112222111212221222222221211222111221122111111111111111111111111111", "positions_angstrom": [[4.136, 7.156, 6.304], [7.265, 1.832, 12.446], [7.643, 2.419, 10.959], [8.192, 3.64, 8.622], [0.783, 10.255, 5.956], [3.46, 0.611, 8.988], [5.888, 6.121, 8.522], [2.71, 6.523, 10.75], [10.328, 5.417, 7.9], [1.398, 2.364, 6.449], [1.23, 7.497, 5.875], [6.76, 9.156, 12.52], [6.977, 8.675, 14.108], [1.045, 3.868, 6.025], [3.416, 2.562, 10.507], [9.166, 0.664, 8.821], [3.33, 0.616, 7.38], [4.938, 7.411, 8.919], [6.756, 0.273, 12.372], [4.761, 0.127, 6.841], [2.105, 0.35, 16.545], [7.49, 5.122, 12.734], [5.347, 4.935, 7.5], [3.263, 0.165, 11.591], [4.253, 4.158, 8.409], [1.632, 8.008, 16.13], [7.31, 9.97, 7.057], [1.408, 6.688, 9.819], [9.311, 8.014, 11.135], [4.71, 5.647, 6.184], [8.664, 3.374, 10.127], [0.608, 2.029, 7.83], [0.932, 1.259, 5.32], [1.222, 0.793, 10.085], [3.703, 7.352, 7.862], [3.017, 4.97, 10.663], [5.804, 9.42, 7.125], [5.494, 4.28, 10.885], [9.063, 5.244, 12.302], [8.168, 1.87, 6.675], [0.042, 1.466, 9.236], [9.794, 10.191, 6.552], [8.526, 1.942, 13.415], [6.089, 2.849, 12.976], [2.488, 7.074, 12.257], [0.265, 6.257, 5.431], [1.03, 7.616, 7.504], [5.348, 8.243, 6.057], [2.071, 10.156, 6.974], [5.714, 8.797, 8.629], [7.937, 3.423, 7.048], [10.111, 2.68, 10.178], [8.584, 0.428, 7.299], [2.81, 1.064, 10.368], [4.104, 3.952, 10.069], [0.186, 9.92, 13.02], [6.418, 3.913, 6.872], [10.377, 4.962, 6.338], [2.784, 7.264, 5.447], [4.077, 7.368, 10.304], [10.218, 9.292, 11.565], [8.963, 4.826, 10.743], [7.38, 8.989, 17.586], [0.256, 6.779, 8.669], [6.024, 4.406, 12.452], [7.762, 8.467, 11.435], [2.973, 2.084, 6.751], [9.569, 7.536, 9.567], [0.846, 8.879, 5.104], [9.617, 6.798, 12.224], [8.918, 4.305, 6.094], [8.871, 1.916, 16.655], [3.582, 0.327, 23.831], [10.202, 7.325, 22.368], [6.068, 2.076, 22.068], [8.704, 5.531, 19.687], [6.066, 5.574, 22.075], [2.266, 7.337, 20.085], [7.27, 3.817, 19.895], [7.564, 5.3, 17.765], [4.408, 3.82, 20.079], [10.066, 5.798, 18.161], [0.817, 9.073, 22.076], [4.745, 9.023, 18.096], [0.814, 5.576, 22.081], [2.588, 4.827, 16.283], [4.349, 3.812, 16.723], [2.289, 2.076, 23.46], [6.377, 0.393, 17.684], [8.83, 3.824, 23.836], [8.791, 2.08, 21.872], [5.31, 8.431, 12.431], [9.985, 7.343, 20.209], [3.544, 2.082, 21.876], [4.716, 0.234, 20.278], [10.202, 3.825, 22.365], [3.603, 1.868, 19.822], [5.018, 1.917, 18.316], [9.282, 5.385, 16.414], [8.61, 2.154, 19.752], [6.067, 9.074, 22.073], [7.467, 0.329, 19.461], [9.784, 1.78, 18.089], [3.542, 9.073, 21.879], [3.58, 3.825, 23.834], [8.788, 5.574, 21.88], [2.288, 5.574, 23.465], [3.464, 9.073, 19.831], [3.274, 6.108, 14.955], [8.704, 9.109, 19.636], [2.288, 9.074, 23.463], [5.988, 3.87, 18.307], [8.831, 0.328, 23.826], [8.829, 7.325, 23.838], [7.537, 9.073, 23.46], [4.805, 7.415, 20.171], [10.205, 0.325, 22.359], [6.389, 3.824, 23.886], [3.539, 5.574, 21.878], [7.539, 2.076, 23.456], [3.579, 7.324, 23.833], [4.955, 0.326, 22.362], [6.392, 0.327, 23.886], [1.139, 3.823, 23.892], [3.544, 5.779, 19.748], [7.537, 5.574, 23.463], [5.06, 5.681, 18.407], [3.439, 1.961, 16.592], [1.142, 0.326, 23.886], [1.139, 7.327, 23.896], [6.389, 7.326, 23.888], [10.019, 4.368, 13.245], [7.535, 7.338, 19.61], [2.336, 2.212, 18.286], [4.951, 3.825, 22.361], [8.791, 9.071, 21.878], [2.175, 9.049, 18.272], [9.955, 0.366, 20.212], [0.817, 2.077, 22.073], [4.952, 7.323, 22.362], [0.716, 5.554, 15.54], [6.092, 7.404, 18.173], [2.189, 0.33, 19.989], [2.314, 5.622, 18.136], [10.11, 9.18, 18.191], [8.341, 9.029, 15.558], [0.55, 0.987, 13.004], [5.107, 5.398, 13.308], [9.566, 9.523, 14.131], [3.346, 8.993, 12.472], [8.967, 3.436, 15.914], [4.743, 0.388, 16.243], [3.281, 9.266, 16.46], [10.11, 1.314, 15.716], [7.834, 0.581, 16.243], [1.61, 7.148, 14.424], [10.298, 2.461, 14.123], [1.478, 9.051, 13.465], [9.821, 3.812, 20.216], [5.179, 7.129, 14.312], [0.896, 7.374, 18.594], [8.823, 7.129, 15.677], [2.112, 3.041, 15.482], [5.757, 7.196, 16.159], [7.452, 2.367, 17.727], [0.9, 0.36, 18.421], [3.715, 8.563, 14.514]]}, "structure_after_r2SCAN": {"cell_angstrom": [10.5, 10.5, 29.0], "elements": "Si Si O O Si O O Si O Si Si Si O O O O Si Si O O O O Si O O O O O Si O Si O O O O O Si O Si O Si O O O O O O O O O Si O Si Si Si Si O Si O O O O O Si Si O O O O O O Si O Hf O Hf O O O O O O O O O Hf O Hf Hf O O O O O O Hf Hf O Hf Hf O O O O O O Hf Hf O Hf Hf Hf O O Hf O Hf O O Hf O Hf O O Hf Hf O Hf O O O O O O Hf O O O O Hf O Hf O O O Zr O O O Sc O O Zr O O Zr Zr O O Zr Sc O O O O Zr O", "tags": "01100001000110100010110101011010010101101011100000010111000111101101010122212111112121121221121211112112222111212221222222221211222111221122111111111111111111111111111", "positions_angstrom": [[4.136, 7.156, 6.304], [7.288, 1.833, 12.398], [7.639, 2.456, 10.92], [8.192, 3.64, 8.622], [0.783, 10.255, 5.956], [3.46, 0.611, 8.988], [5.888, 6.121, 8.522], [2.702, 6.492, 10.695], [10.328, 5.417, 7.9], [1.398, 2.364, 6.449], [1.23, 7.497, 5.875], [6.742, 9.185, 12.496], [6.899, 8.724, 14.073], [1.045, 3.868, 6.025], [3.441, 2.572, 10.495], [9.166, 0.664, 8.821], [3.33, 0.616, 7.38], [4.938, 7.411, 8.919], [6.741, 0.295, 12.281], [4.761, 0.127, 6.841], [1.826, 0.451, 16.076], [7.525, 5.155, 12.719], [5.347, 4.935, 7.5], [3.255, 0.224, 11.604], [4.253, 4.158, 8.409], [1.323, 7.959, 15.741], [7.31, 9.97, 7.057], [1.408, 6.606, 9.774], [9.313, 8.059, 11.109], [4.71, 5.647, 6.184], [8.669, 3.404, 10.113], [0.608, 2.029, 7.83], [0.932, 1.259, 5.32], [1.222, 0.819, 10.081], [3.703, 7.352, 7.862], [3.06, 4.958, 10.692], [5.804, 9.42, 7.125], [5.539, 4.287, 10.858], [9.072, 5.268, 12.212], [8.168, 1.87, 6.675], [0.035, 1.483, 9.236], [9.794, 10.191, 6.552], [8.585, 1.89, 13.305], [6.143, 2.872, 12.964], [2.371, 7.104, 12.144], [0.265, 6.257, 5.431], [1.03, 7.616, 7.504], [5.348, 8.243, 6.057], [2.071, 10.156, 6.974], [5.714, 8.797, 8.629], [7.937, 3.423, 7.048], [10.116, 2.715, 10.168], [8.584, 0.428, 7.299], [2.811, 1.092, 10.358], [4.14, 3.95, 10.068], [0.169, 9.982, 12.933], [6.418, 3.913, 6.872], [10.377, 4.962, 6.338], [2.784, 7.264, 5.447], [4.049, 7.366, 10.285], [10.211, 9.355, 11.472], [8.926, 4.9, 10.654], [6.861, 9.144, 17.298], [0.256, 6.779, 8.669], [6.053, 4.42, 12.429], [7.774, 8.457, 11.44], [2.973, 2.084, 6.751], [9.583, 7.55, 9.563], [0.846, 8.879, 5.104], [9.693, 6.829, 12.219], [8.918, 4.305, 6.094], [8.539, 2.008, 16.349], [3.075, 0.448, 23.431], [9.695, 7.445, 21.968], [5.561, 2.196, 21.668], [8.264, 5.616, 19.297], [5.559, 5.695, 21.675], [1.806, 7.442, 19.668], [6.77, 3.877, 19.544], [7.28, 5.205, 17.403], [3.89, 3.929, 19.71], [9.721, 5.815, 17.856], [0.31, 9.194, 21.675], [4.119, 9.074, 17.711], [0.307, 5.696, 21.681], [2.241, 4.89, 15.923], [4.026, 3.916, 16.302], [1.782, 2.196, 23.06], [6.006, 0.558, 17.222], [8.323, 3.944, 23.436], [8.284, 2.201, 21.472], [5.304, 8.464, 12.275], [9.546, 7.547, 19.744], [3.037, 2.203, 21.476], [4.19, 0.346, 19.878], [9.694, 3.945, 21.965], [3.127, 1.994, 19.397], [4.598, 2.023, 17.92], [8.932, 5.41, 16.129], [8.094, 2.252, 19.422], [5.56, 9.194, 21.672], [6.977, 0.49, 19.088], [9.332, 1.99, 17.842], [3.035, 9.193, 21.479], [3.073, 3.945, 23.434], [8.281, 5.694, 21.479], [1.781, 5.694, 23.064], [2.856, 9.244, 19.427], [2.895, 6.124, 14.577], [8.266, 9.271, 19.206], [1.781, 9.194, 23.063], [5.598, 3.968, 17.886], [8.324, 0.448, 23.426], [8.322, 7.445, 23.438], [7.03, 9.194, 23.06], [4.314, 7.579, 19.797], [9.698, 0.446, 21.959], [5.882, 3.944, 23.486], [3.032, 5.694, 21.478], [7.032, 2.196, 23.056], [3.072, 7.444, 23.433], [4.448, 0.446, 21.961], [5.884, 0.447, 23.486], [0.632, 3.944, 23.492], [3.136, 5.887, 19.37], [7.03, 5.694, 23.063], [4.742, 5.772, 18.142], [3.17, 2.038, 16.159], [0.635, 0.446, 23.486], [0.632, 7.447, 23.495], [5.882, 7.446, 23.488], [10.084, 4.335, 13.018], [7.1, 7.417, 19.241], [1.943, 2.383, 17.756], [4.444, 3.945, 21.96], [8.284, 9.191, 21.478], [1.539, 9.2, 17.856], [9.451, 0.39, 19.822], [0.31, 2.197, 21.672], [4.445, 7.443, 21.962], [0.362, 5.542, 15.257], [5.577, 7.611, 17.951], [1.684, 0.535, 19.453], [1.966, 5.742, 17.738], [9.479, 9.406, 17.5], [8.402, 9.166, 15.57], [0.585, 1.03, 12.957], [5.102, 5.395, 13.263], [9.542, 9.538, 14.01], [3.323, 8.992, 12.35], [8.773, 3.44, 15.535], [4.455, 0.488, 15.842], [2.85, 9.277, 16.049], [9.966, 1.298, 15.718], [7.576, 0.678, 15.882], [1.199, 7.05, 14.01], [10.346, 2.524, 14.047], [1.454, 9.086, 13.342], [9.348, 3.931, 19.86], [5.155, 7.2, 14.15], [0.5, 7.421, 18.172], [8.574, 7.203, 15.507], [1.783, 3.09, 15.022], [5.486, 7.094, 16.014], [7.02, 2.475, 17.257], [0.473, 0.59, 17.735], [3.738, 8.632, 14.334]]}, "run_times": ["melt and quench of 2 cells with the learned potential PET-MAD, 64 runs (167 atoms): 2,352 to 5,204 s each on 4 vCPUs (AMD EPYC, Intel Xeon).", "r²SCAN relaxation, 128 runs (167 atoms): 99 to 1,208 s each on 16 vCPUs (AMD EPYC, Intel Xeon).", "HSE06 single point, 4 runs (167 atoms): 460 to 646 s each on 16 vCPUs (AMD EPYC)."]}